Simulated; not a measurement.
{"series": "Ions by the loss of Cp from MCpBr3, in the gas", "what_changes": "the central atom, M", "about": "These values are gathered from the members' own records, and the series may have further members that aren't given here. A pair of members is compared in the methods that have both. The methods disagree on it if two put it in opposite orders, each by more than any stated margin, and it's otherwise too close to tell if one is within that margin. Signs are counted likewise. A percentage is null where the mean size is within the margin. Agreement between methods doesn't show that they're right.", "quantities": [{"quantity": "the threshold at 0 K of dissociative attachment, with the electron on what is lost, in eV", "methods_and_checks": ["A threshold is the least energy that an electron has to bring for the parts at rest, with no barrier or resonance calculated, and a negative one means that the step gives out energy. Single points in PySCF, in a triple-zeta basis with diffuse functions (quadruple zeta for CCSD(T)), on ωB97X-D3(BJ) structures, with a shared spin–orbit shift and, unless the value is vertical, zero-point energy. A member may never have been made. Each ion has the lowest form that any start reached. Other isomers weren't searched for, and may lie lower. Thresholds of attachment aren't checked against measurements."], "members": [{"member": "e⁻ + TiCpBr3 → TiBr3 + Cp⁻", "ωB97M-V": 1.21, "PBE0-D3(BJ)": 1.41, "r²SCAN-D4": 1.54, "B2GP-PLYP-D3(BJ)": 1.81}, {"member": "e⁻ + ZrCpBr3 → ZrBr3 + Cp⁻", "ωB97M-V": 2.47, "PBE0-D3(BJ)": 2.48, "r²SCAN-D4": 2.36, "B2GP-PLYP-D3(BJ)": 2.66}, {"member": "e⁻ + HfCpBr3 → HfBr3 + Cp⁻", "ωB97M-V": 2.8, "PBE0-D3(BJ)": 2.76, "r²SCAN-D4": 2.64, "B2GP-PLYP-D3(BJ)": 2.91}], "agreement": {"margin": 0.05, "all methods": {"on_each_member's_sign": {"agree": 3, "disagree": 0}, "on_each_pair's_order": {"agree": 3, "disagree": 0}}, "PBE0-D3(BJ) against ωB97M-V": {"on_each_member's_sign": {"agree": 3, "disagree": 0}, "on_each_pair's_order": {"agree": 3, "disagree": 0}, "mean_difference": 0.0567, "mean_absolute_difference_as_percent_of_the_mean_size": 3.9, "mean_absolute_difference_in_changes_between_members_as_percent_of_their_mean_size": 15.1}, "r²SCAN-D4 against ωB97M-V": {"on_each_member's_sign": {"agree": 3, "disagree": 0}, "on_each_pair's_order": {"agree": 3, "disagree": 0}, "mean_difference": 0.02, "mean_absolute_difference_as_percent_of_the_mean_size": 9.3, "mean_absolute_difference_in_changes_between_members_as_percent_of_their_mean_size": 30.8}, "B2GP-PLYP-D3(BJ) against ωB97M-V": {"on_each_member's_sign": {"agree": 3, "disagree": 0}, "on_each_pair's_order": {"agree": 3, "disagree": 0}, "mean_difference": 0.3, "mean_absolute_difference_as_percent_of_the_mean_size": 13.9, "mean_absolute_difference_in_changes_between_members_as_percent_of_their_mean_size": 30.8}}}, {"quantity": "the threshold at 0 K of dissociative ionisation, in eV", "methods_and_checks": ["A threshold is the least energy that an electron has to bring for the parts at rest, with no barrier or resonance calculated, and a negative one means that the step gives out energy. Single points in PySCF, in a triple-zeta basis with diffuse functions (quadruple zeta for CCSD(T)), on ωB97X-D3(BJ) structures, with a shared spin–orbit shift and, unless the value is vertical, zero-point energy. A member may never have been made. Each ion has the lowest form that any start reached. Other isomers weren't searched for, and may lie lower. The check that follows covers only the members that are marked as within it. On 16 measured thresholds of dissociative ionisation (of halomethanes, three hydrides and three carbonyls), ωB97M-V is off by a mean of 0.25 eV (2.1%), which passes the limit of 3% that was set beforehand, as do its trends."], "members": [{"member": "e⁻ + TiCpBr3 → TiBr3⁺ + Cp + 2 e⁻", "ωB97M-V": 11.94, "PBE0-D3(BJ)": 11.82, "r²SCAN-D4": 11.6, "B2GP-PLYP-D3(BJ)": 11.95}, {"member": "e⁻ + ZrCpBr3 → ZrBr3⁺ + Cp + 2 e⁻", "ωB97M-V": 12.0, "PBE0-D3(BJ)": 11.83, "r²SCAN-D4": 11.64, "B2GP-PLYP-D3(BJ)": 12.08}, {"member": "e⁻ + HfCpBr3 → HfBr3⁺ + Cp + 2 e⁻", "ωB97M-V": 12.2, "PBE0-D3(BJ)": 12.03, "r²SCAN-D4": 11.9, "B2GP-PLYP-D3(BJ)": 12.26}], "agreement": {"margin": 0.05, "all methods": {"on_each_member's_sign": {"agree": 3, "disagree": 0}, "on_each_pair's_order": {"agree": 2, "disagree": 0, "too_close_to_tell": 1}}, "PBE0-D3(BJ) against ωB97M-V": {"on_each_member's_sign": {"agree": 3, "disagree": 0}, "on_each_pair's_order": {"agree": 2, "disagree": 0, "too_close_to_tell": 1}, "mean_difference": -0.153, "mean_absolute_difference_as_percent_of_the_mean_size": 1.3, "mean_absolute_difference_in_changes_between_members_as_percent_of_their_mean_size": 19.2}, "r²SCAN-D4 against ωB97M-V": {"on_each_member's_sign": {"agree": 3, "disagree": 0}, "on_each_pair's_order": {"agree": 2, "disagree": 0, "too_close_to_tell": 1}, "mean_difference": -0.333, "mean_absolute_difference_as_percent_of_the_mean_size": 2.8, "mean_absolute_difference_in_changes_between_members_as_percent_of_their_mean_size": 23.1}, "B2GP-PLYP-D3(BJ) against ωB97M-V": {"on_each_member's_sign": {"agree": 3, "disagree": 0}, "on_each_pair's_order": {"agree": 3, "disagree": 0}, "mean_difference": 0.05, "mean_absolute_difference_as_percent_of_the_mean_size": 0.4, "mean_absolute_difference_in_changes_between_members_as_percent_of_their_mean_size": 26.9}}}, {"quantity": "the threshold at 0 K of dissociative attachment, with the electron on what remains, in eV", "methods_and_checks": ["A threshold is the least energy that an electron has to bring for the parts at rest, with no barrier or resonance calculated, and a negative one means that the step gives out energy. Single points in PySCF, in a triple-zeta basis with diffuse functions (quadruple zeta for CCSD(T)), on ωB97X-D3(BJ) structures, with a shared spin–orbit shift and, unless the value is vertical, zero-point energy. A member may never have been made. Each ion has the lowest form that any start reached. Other isomers weren't searched for, and may lie lower. Thresholds of attachment aren't checked against measurements."], "members": [{"member": "e⁻ + TiCpBr3 → TiBr3⁻ + Cp", "note": "ωB97M-V lies 0.34 eV outside the other functionals' range for this value, so the main value is unsure. In smaller compounds of transition metals where it did so, CCSD(T) usually lay towards the others.", "ωB97M-V": 0.55, "PBE0-D3(BJ)": 0.88, "r²SCAN-D4": 1.19, "B2GP-PLYP-D3(BJ)": 1.47}, {"member": "e⁻ + ZrCpBr3 → ZrBr3⁻ + Cp", "note": "The singlet of ZrBr3⁻ lies too close to its triplet to be sure of its spin.", "ωB97M-V": 2.7, "PBE0-D3(BJ)": 2.69, "r²SCAN-D4": 2.57, "B2GP-PLYP-D3(BJ)": 3.08}, {"member": "e⁻ + HfCpBr3 → HfBr3⁻ + Cp", "ωB97M-V": 3.2, "PBE0-D3(BJ)": 3.26, "r²SCAN-D4": 3.12, "B2GP-PLYP-D3(BJ)": 3.39}], "agreement": {"margin": 0.05, "all methods": {"on_each_member's_sign": {"agree": 3, "disagree": 0}, "on_each_pair's_order": {"agree": 3, "disagree": 0}}, "PBE0-D3(BJ) against ωB97M-V": {"on_each_member's_sign": {"agree": 3, "disagree": 0}, "on_each_pair's_order": {"agree": 3, "disagree": 0}, "mean_difference": 0.127, "mean_absolute_difference_as_percent_of_the_mean_size": 6.2, "mean_absolute_difference_in_changes_between_members_as_percent_of_their_mean_size": 12.8}, "r²SCAN-D4 against ωB97M-V": {"on_each_member's_sign": {"agree": 3, "disagree": 0}, "on_each_pair's_order": {"agree": 3, "disagree": 0}, "mean_difference": 0.143, "mean_absolute_difference_as_percent_of_the_mean_size": 13.2, "mean_absolute_difference_in_changes_between_members_as_percent_of_their_mean_size": 29.1}, "B2GP-PLYP-D3(BJ) against ωB97M-V": {"on_each_member's_sign": {"agree": 3, "disagree": 0}, "on_each_pair's_order": {"agree": 3, "disagree": 0}, "mean_difference": 0.497, "mean_absolute_difference_as_percent_of_the_mean_size": 23.1, "mean_absolute_difference_in_changes_between_members_as_percent_of_their_mean_size": 27.5}}}]}